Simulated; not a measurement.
{"formula": "LaFeBC", "space_group": "P4/nmm", "property": "relaxed structure and formation energy", "method": {"name": "r²SCAN", "program": "dft", "known_error": "On magnetic metals in our tests, it missed measured formation enthalpies by 0.08 eV per atom and volumes by 2% on average. Its competing phases and elements may have used any of our builds. Put on one zero, their energies agreed within 0.13 meV per atom in nine of ten, but about one magnetic run in fifty ended in another state."}, "notes": ["A learned potential took the relaxation's first steps, and DFT finished it. No distortion of lower symmetry was looked for, except any that an order of spins or orbitals brings, so the crystal may be unstable against one.", "The hull is built from a list of measured and predicted phases of these elements, in the same method. Most of those were relaxed by a learned potential and then loosely by DFT, which in a few left the potential's cell as it was.", "In our tests the cohesive energies of 22 transition metals missed by 0.4 eV per atom on average, and a compound carries its elements' errors in proportion.", "The states at the Fermi level are averaged over about 0.1 eV.", "Our list of phases has no other structure of this formula, so none was compared.", "r²SCAN puts the magnetic metals Cr, Fe and Co too low in energy beside many of their compounds, so one that has been made can seem unstable, most of all where that element is among its competing phases. In our tests, the formation energies of CoSb, Co₂P, Zr₂Co, HfCo₂, FeGe, FeSi and Cr₃Si lay about 0.1 to 0.2 eV per atom above measured ones, but those of Pt's alloys with Cr or Fe (CrPt₃, FePt, FePt₃ and Fe₃Pt) lay about as far below.", "r²SCAN can give a metal moments that are too large, or that the real one lacks, and can choose the wrong order."], "values": {"formation_energy_eV_per_atom": -0.186, "energy_above_hull_meV_per_atom": 180, "cohesive_energy_eV_per_atom": 5.79, "band_gap_eV": 0.0, "states_at_fermi_level_per_eV_per_atom": 0.31, "unenhanced_sommerfeld_coefficient_mJ_per_K2_per_mol_of_atoms": 0.73, "density_g_per_cm3": 6.19, "volume_Å3_per_atom": 14.58, "magnetic_order": "antiferromagnetic", "kind_of_order_is_decided_in_this_method": true, "net_moment_μB_per_formula_unit": 0.0, "dimensions_of_bonding": 3, "is_polar": false, "nearest_neighbours_Å": {"B–C": 1.48, "Fe–B": 2.28, "La–C": 2.68}, "neighbours": {"La": "5 C at 2.68 Å, 4 B at 3.03 Å, 4 Fe at 3.30 Å and 8 La (4 at 3.79 and 4 at 3.83 Å)", "Fe": "4 B at 2.28 Å, 4 Fe at 2.68 Å and 4 La at 3.30 Å [FeB₄ tetrahedron]", "B": "1 C at 1.48 Å and 4 Fe at 2.28 Å", "C": "1 B at 1.48 Å and 5 La at 2.68 Å"}, "lowest_mixture_of_other_formulas": [{"formula": "LaBC", "space_group": "P2_12_12_1", "share_of_atoms": 0.75, "formation_energy_eV_per_atom": -0.489, "structure_is_from": "the Materials Project"}, {"formula": "Fe", "share_of_atoms": 0.25}], "energy_above_that_mixture_meV_per_atom": 180}, "structure": {"origin_choice": 2, "cell": {"a": 3.787, "c": 8.133}, "sites": [["La", "2c", 0.25, 0.25, 0.3317], ["Fe", "2a", 0.75, 0.25, 0], ["B", "2c", 0.25, 0.25, 0.8436], ["C", "2c", 0.25, 0.25, 0.6618]], "relaxed_in": "r²SCAN", "before_relaxation": {"source": "a guess, made by putting other elements into a known structure and scaling its cell", "space_group": "P4/nmm", "origin_choice": 2, "cell": {"a": 3.769, "c": 7.921}, "sites": [["La", "2c", 0.25, 0.25, 0.3348], ["Fe", "2a", 0.75, 0.25, 0], ["B", "2c", 0.25, 0.25, 0.8563], ["C", "2c", 0.25, 0.25, 0.6581]]}}, "notes_on_the_results": {"notes": ["Through its 5 C, La shares edges with 8 La, and corners with 4 La (La–C–La 178°). That count leaves out Fe and B.", "The formation energy is relative to double hcp La, ferromagnetic bcc Fe, α-rhombohedral B and graphite."]}, "run_times": {"relaxation_and_ground_state": ["The learned potential PET-OMat, first guess at the structure, which DFT may not use (8 atoms): 8 s on 4 vCPUs (Intel Xeon).", "r²SCAN single point, 12 runs: from 6 s (8 atoms, 294 k-points, light settings) to 34 s (8 atoms, 784 k-points, spin-polarised) on 4 vCPUs, summing to 2.7 min.", "r²SCAN single point, 9 runs (spin-polarised): from 7 s (16 atoms, 147 k-points, light settings) to 22 s (32 atoms, 128 k-points, light settings) on 16 vCPUs (AMD EPYC), summing to 2.0 min.", "r²SCAN relaxation, 2 runs (spin-polarised, 6 steps): 13 s (8 atoms, 384 k-points) and 16 s (16 atoms, 150 k-points) on 16 vCPUs (AMD EPYC).", "r²SCAN single point with band energies (16 atoms, 392 k-points, bands at 111 k-points, spin-polarised): 20 s on 16 vCPUs (AMD EPYC).", "Together these used 56 vCPU-minutes."]}}